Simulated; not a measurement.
{"formula": "LaRh2Si2N", "space_group": "I4/mmm", "property": "surface energy and work function", "of": {"face": "(1 0 3)", "terminations": ["N, with Rh at 0.70 Å beneath it as cut", "Rh, with Si at 0.54 Å beneath it as cut"]}, "method": {"name": "r²SCAN on a slab", "program": "dft", "known_error": "In our r²SCAN tests, work functions were 0.2 eV too low on average and up to 0.7 (37 faces of 16 crystals), and five elements' mean surface energies within 21% of measurement; compounds' are untested."}, "notes": ["The surface stress is rough: in our test on one face of a metal, it went from 0.8 to 1.9 N/m with the mesh and the thickness.", "The cut breaks 17.7 La–Rh (3.55 Å), 5.9 La–N (2.85 Å), 5.9 Rh–Rh (2.85 Å), 5.9 Rh–Si (2.35 Å), 2.9 La–La (4.03 Å) and 2.9 Si–N (1.73 Å) bonds per nm², for the two new faces together.", "The slab's two sides differ, so its energy and stress are their means, and any pair of numbers is in the order of the terminations.", "The slab is bare and stoichiometric. A learned potential (PET-OMat) chose its cut and starting positions, from which r²SCAN relaxed it, with its middle held. A reconstruction may have been missed, and no other thickness was tried."], "values": {"mean_surface_energy_J_per_m2": 1.58, "work_function_eV": [4.4, 3.96], "mean_tensile_surface_stress_averaged_over_directions_N_per_m": 0.3, "outer_atoms_move_out_from_slab_middle_A": [{"N": -0.62}, {"Rh": -0.14}]}, "structure": {"cell": {"a": 4.03, "c": 11.715}, "sites": [["La", "2a", 0, 0, 0], ["Rh", "4d", 0, 0.5, 0.25], ["Si", "4e", 0, 0, 0.3525], ["N", "2b", 0, 0, 0.5]], "relaxed_in": "r²SCAN", "starting_structure": "a calculated one, made by putting other elements into a structure from the Materials Project or the Crystallography Open Database and relaxing it with the learned potential PET-OMat", "slab": {"atoms": 30, "thickness_A": 14.0, "surface_cell": {"a": 4.03, "b": 8.65, "gamma": 103.5}}}, "ground_state": {"method": "r²SCAN", "program": "dft", "energy_above_hull_meV_per_atom": 0, "magnetic_order": "none"}, "notes_on_the_results": {"notes": ["Another cut of this face gives 1.5 J/m²."]}, "run_times": {"this_property": ["The learned potential PET-OMat, first guess at the structure, which DFT may not use (6 atoms): 17 s on 4 vCPUs (AMD EPYC).", "The learned potential PET-OMat, screening and relaxations of candidate slabs, 3 runs (at most 112 atoms): from 61 s (1 face) to 2.8 min (12 faces) on 16 vCPUs, summing to 5.0 min.", "r²SCAN relaxation in a fixed cell, 5 runs (cell with vacuum): from 46 s (36 atoms, 49 k-points, 5 steps) to 97 s (24 atoms, 81 k-points, 6 steps) on 16 vCPUs, summing to 5.4 min.", "r²SCAN single point, 8 runs: from 17 s (12 atoms, 1,200 k-points) to 3.5 min (60 atoms, 49 k-points, cell with vacuum) on 16 vCPUs, summing to 13 min.", "r²SCAN single point, 2 runs (6 atoms): 2.6 min (3,528 k-points) and 3.1 min (2,352 k-points) on 4 vCPUs (Intel Xeon).", "Together these used 6.8 vCPU-hours.", "These runs were for 5 cuts of its faces together."]}}